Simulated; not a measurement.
{"property": "how strain changes a hop's barrier", "host": "3C-SiC", "formula": "SiC", "defect": "an interstitial Au", "symbol": "Au_i", "method": "Plane-wave PAW DFT, in a supercell of 256 sites with one k-point away from Γ, Gaussian smearing of 0.01 eV and no symmetry, at 0 K and without vibrations, dispersion or spin–orbit coupling. The starts are the lowest form and the highest saddle of the lowest path for long-range travel that a search with elastic bands had found in r²SCAN, without strain and with an older build. r²SCAN relaxed the atoms to 0.005 eV/Å without strain, and to 0.01 at each strain of the series. The saddle, to twice those forces, came from a minimum-mode search that tested its curvature and order once but not its ends, and was mostly followed by relaxations across that mode and our own Newton steps along it. HSE06 and PBEsol each moved the atoms again, without strain. Each method has its own lattice and elastic constants, and its cutoff's middle is 450 eV in r²SCAN, 390 eV in HSE06 and 390 eV in PBEsol. Each relaxed cell was searched for lower electronic states. A strained one starts from the unstrained structure and magnetic order, so another form may come lower under strain. Dipoles come from the stress less the perfect supercell's, averaged over the defect's own symmetry. Charged formation energies have Kumagai and Oba's correction, with r²SCAN's static permittivity and its slope in the strain. Their dipoles take the band edge's own slope, in place of the program's estimated offset. A barrier is a plain difference of energies.", "known_error": "This kind missed its check against measurements. The main methods missed five measured migration volumes, all small, by 93% of their mean size on average. Only one was in a host with a gap, germanium, where r²SCAN has the right sign but over twice the size. No saddle's anisotropy was checked. A migration volume can depend on the supercell's size, mostly in oxides and Ge. In r²SCAN a larger supercell changed 13 of 77 migration volumes by over 10% and 0.5 Å³, with a median of 19% among those. Ten of them were among the 32 in oxides, and two among the five in Ge.", "definitions": "Strain and stress are positive in tension. The conventional cell's a lies along x and its b in the plane of x and y, and tensors are listed as xx, yy, zz, yz, xz and xy. The elastic dipole is minus the formation energy's slope in the strain, with the atoms' chemical potentials fixed. The relaxation volume is that energy's slope in the pressure, where 1 Å³ is 6.24 meV/GPa. It's the crystal's change of volume at a fixed number of sites. An atom's listed neighbours are only its nearest, and may leave out bonds that are over about a tenth longer. A charged defect's values depend on where its electrons go, and have the Fermi level tied to the valence band's top unless they name the conduction band. Where a strain splits either edge, dipoles and slopes take its mean. The barrier is the saddle's energy over the lowest form's, which needn't lie beside it, and leaves out the defect's formation. The migration dipole is the saddle's less the mean over the lowest form's orientations, and a positive migration volume means that pressure raises the barrier. Under biaxial strain the crystal is a film on the named plane with a free face, and under uniaxial stress a bar along the named direction with free sides, both by linear elasticity. Slopes are for the printed orientation under each equivalent plane or direction. The series takes at each sign the one that lowers the energy most, as if the defect could turn, and does so for the form and the saddle separately, so it gives the easiest copy of this hop, which needn't be enough for long-range travel. The barrier's slopes hold only while a strain splits the lowest form's orientations by less than kT.", "notes": ["In its lowest form the added Au has taken a site of Si, and the atom between the sites is the Si that it ousted.", "This charge needn't be the stable one at a given Fermi level."], "host_crystal": {"space_group": "F-43m", "a_b_c_Å": {"r²SCAN": [4.357, 4.357, 4.357], "HSE06": [4.349, 4.349, 4.349], "PBEsol": [4.356, 4.356, 4.356]}, "volume_per_atom_Å3": {"r²SCAN": 10.34, "HSE06": 10.28, "PBEsol": 10.33}, "bulk_modulus_GPa": {"r²SCAN": 226, "HSE06": 232, "PBEsol": 221}, "elastic_constants_in_r²SCAN_GPa": {"C11": 413, "C12": 133, "C44": 260}, "band_gap_eV": {"r²SCAN": 1.72, "HSE06": 2.22, "PBEsol": 1.24}, "gap_under_pressure_meV_per_GPa": {"r²SCAN": -2.8, "HSE06": -2.6, "PBEsol": -4.0}}, "lowest_form": {"charge": 1, "net_spin_μB": 0, "structure_in_r²SCAN": {"point_group_within_0.04_Å": "mm2", "in_words": "One Au has 2 C at 2.06 Å, 1 Si at 2.25 Å and 2 C at 2.44 Å, and lies 0.34 Å from a site of Si, which in the perfect crystal has 4 neighbours at a mean 1.89 Å. One Si lies between the sites, with 4 C at 1.84 to 1.95 Å, 1 Au at 2.25 Å and 4 Si at 2.41 Å. The host's other largest moves are C by 0.35 Å, C by 0.34 Å, C by 0.34 Å and C by 0.34 Å.", "nearest_atoms_Å": ["Au -1.12 0.00 0.00", "Si 1.12 0.00 0.00", "C 0.57 1.24 1.24", "C 0.57 -1.24 -1.24", "C 2.41 1.04 -1.04", "C 2.41 -1.04 1.04", "C -2.06 -1.29 1.29", "C -2.06 1.29 -1.29", "Si 1.44 -0.05 -2.39", "Si 1.44 -2.39 -0.05", "Si 1.44 2.39 0.05", "Si 1.44 0.05 2.39"]}, "Bader_charges_and_volumes_in_r²SCAN": "Au -0.21 e and 18.1 Å³; Si +2.89 e and 3.6 Å³; the perfect host's C -2.89 e and 16.4 Å³; the perfect host's Si +2.89 e and 4.2 Å³", "elastic_dipole_eV": {"r²SCAN": [24.5, 25.6, 25.6, -0.3, 0.0, 0.0], "HSE06": [24.4, 25.2, 25.2, -0.2, 0.0, 0.0], "PBEsol": [23.3, 24.1, 24.1, 0.2, 0.0, 0.0]}, "relaxation_volume_Å3": {"r²SCAN": 17.9, "HSE06": 17.2, "PBEsol": 17.3}, "relaxation_volume_with_the_Fermi_level_at_the_conduction_band_Å3": {"r²SCAN": 17.4, "HSE06": 16.8, "PBEsol": 16.6}}, "saddle": {"charge": 1, "net_spin_μB": 0, "structure_in_r²SCAN": {"point_group_within_0.04_Å": "m", "in_words": "One Au lies between the sites, with 1 C at 1.94 Å, 1 Si at 2.12 Å, 2 C at 2.29 Å and 1 Si at 2.41 Å. One Si lies between the sites, with 1 C at 1.83 Å, 2 C at 2.05 Å, 1 Au at 2.12 Å and 3 Si at 2.30 to 2.43 Å. A site of Si, which in the perfect crystal has 4 neighbours at a mean 1.89 Å, is empty, with 3 C at 2.07 to 2.12 Å and 1 C at 2.56 Å from its middle. The host's other largest moves are C by 0.68 Å.", "nearest_atoms_Å": ["Si 0.75 0.38 -0.75", "Au -0.69 -0.17 0.69", "C 1.22 -1.32 -1.22", "C -1.53 -1.71 1.53", "C 1.21 1.02 1.14", "C -1.14 1.02 -1.21", "Si 2.31 -0.27 -2.31", "Si -2.40 -0.26 2.40", "Si 2.24 2.11 0.07", "Si -0.07 2.11 -2.24"]}, "Bader_charges_and_volumes_in_r²SCAN": "Au -0.33 e and 17.2 Å³; Si +2.50 e and 5.1 Å³", "elastic_dipole_eV": {"r²SCAN": [29.0, 26.6, 29.0, -7.7, -13.4, 7.7], "HSE06": [28.1, 26.0, 28.1, -7.6, -13.6, 7.6], "PBEsol": [26.9, 24.6, 26.9, -6.6, -12.1, 6.6]}, "relaxation_volume_Å3": {"r²SCAN": 20.0, "HSE06": 18.9, "PBEsol": 18.9}, "relaxation_volume_with_the_Fermi_level_at_the_conduction_band_Å3": {"r²SCAN": 19.5, "HSE06": 18.5, "PBEsol": 18.3}}, "hop": {"largest_moves_between_its_ends": "Au by (1.4, 0.0, 1.4) Å", "barrier_eV": {"r²SCAN": 1.74, "HSE06": 1.81, "PBEsol": 1.61}, "migration_dipole_eV": {"r²SCAN": [3.7, 1.4, 3.7, -7.7, -13.4, 7.7], "HSE06": [3.2, 1.1, 3.2, -7.6, -13.6, 7.6], "PBEsol": [3.0, 0.7, 3.0, -6.6, -12.1, 6.6]}, "migration_volume_Å3": {"r²SCAN": 2.1, "HSE06": 1.8, "PBEsol": 1.6}, "slopes_of_the_barrier": {"meV_per_%_of_biaxial_strain": {"(0 0 1), (1 0 0)": {"r²SCAN": -27, "HSE06": -22, "PBEsol": -16}, "(0 1 0)": {"r²SCAN": -66, "HSE06": -57, "PBEsol": -56}}, "meV_per_%_of_strain_under_uniaxial_stress": {"[1 1 0], [0 1 -1]": {"r²SCAN": -86, "HSE06": -83, "PBEsol": -71}, "[1 -1 0], [0 1 1]": {"r²SCAN": 57, "HSE06": 60, "PBEsol": 53}, "[1 0 -1]": {"r²SCAN": -161, "HSE06": -159, "PBEsol": -143}, "[1 0 1]": {"r²SCAN": 91, "HSE06": 98, "PBEsol": 84}}}, "classical_rates_with_an_assumed_prefactor_of_1e13_per_s": {"at_400_°C": {"log10_of_hops_per_s": {"r²SCAN": -0.1, "HSE06": -0.6, "PBEsol": 1.0}, "factor_at_1_GPa_of_pressure": {"r²SCAN": 0.8, "HSE06": 0.83, "PBEsol": 0.84}, "range_of_the_methods_in_decades": 1.5}, "at_1000_°C": {"log10_of_hops_per_s": {"r²SCAN": 6.1, "HSE06": 5.8, "PBEsol": 6.6}, "factor_at_1_GPa_of_pressure": {"r²SCAN": 0.89, "HSE06": 0.9, "PBEsol": 0.91}, "range_of_the_methods_in_decades": 0.8}}}, "agreement_of_the_methods": "Each of the defect's volumes and slopes has 3 methods. Of the 11 that aren't close to zero, they agree on every sign, and their range is a median 11% of the largest size.", "series_in_r²SCAN": {"hydrostatic_pressure": {"volume_change_%": [-1.5, 0.0, 1.5], "pressure_GPa": [3.5, 0.0, -3.29], "lowest_form": {"mean_distance_from_Au_to_its_2_nearest_C_Å": [2.049, 2.055, 2.061]}, "saddle": {"mean_distance_from_Au_to_its_1_nearest_C_Å": [1.934, 1.935, 1.938]}, "barrier_eV": [1.782, 1.743, 1.694]}, "biaxial_strain_on_(0 0 1)_unless_another_is_named": {"strain_%": [-2.0, -1.0, 0.0, 1.0, 2.0], "stress_GPa": [-9.86, -4.76, 0.0, 4.44, 8.59], "volume_change_per_unit_strain": 1.35, "lowest_form": {"plane": ["(0 0 1)", "(0 0 1)", null, "(1 0 0)", "(1 0 0)"], "mean_distance_from_Au_to_its_2_nearest_C_Å": [2.042, 2.048, 2.055, 2.058, 2.061]}, "saddle": {"plane": ["(0 0 1)", "(0 0 1)", null, "(0 1 0)", "(0 1 0)"], "mean_distance_from_Au_to_its_1_nearest_C_Å": [1.937, 1.935, 1.935, 1.939, 1.947]}, "barrier_eV": [1.739, 1.759, 1.743, 1.68, 1.601]}, "uniaxial_stress_along_[1 1 0]_unless_another_is_named": {"strain_%": [-1.0, 0.0, 1.0], "stress_GPa": [-5.02, 0.0, 4.75], "volume_change_per_unit_strain": 0.72, "lowest_form": {"direction": ["[1 1 0]", null, "[0 1 -1]"], "mean_distance_from_Au_to_its_2_nearest_C_Å": [2.051, 2.055, 2.058]}, "saddle": {"direction": ["[1 0 1]", null, "[1 0 -1]"], "mean_distance_from_Au_to_its_1_nearest_C_Å": [1.93, 1.935, 1.936]}, "barrier_eV": [1.651, 1.743, 1.585]}}, "run_times": ["r²SCAN relaxation and search for lower states of the perfect supercell, in the DFT code (256 atoms): 128 s on 8 vCPUs (AMD EPYC).", "r²SCAN relaxation and search for lower states, in the DFT code (257 atoms): 265 s on 8 vCPUs (Intel Xeon).", "r²SCAN relaxations and searches for lower states under strain of the perfect supercell, in the DFT code, 8 runs (256 atoms): 185 to 572 s each on 8 vCPUs (AMD EPYC).", "r²SCAN relaxations and searches for lower states under strain, in the DFT code (257 atoms): 2,162 s on 8 vCPUs (Intel Xeon).", "r²SCAN saddle search and search for lower states, in the DFT code (257 atoms): 1,078 s on 8 vCPUs (Intel Xeon).", "r²SCAN saddle searches and searches for lower states under strain, in the DFT code (257 atoms): 2,710 s on 8 vCPUs (Intel Xeon).", "HSE06 relaxation and search for lower states of the perfect supercell, in the DFT code (256 atoms): 32 s on one H200.", "HSE06 relaxation and search for lower states, in the DFT code (257 atoms): 42 s on one H100.", "HSE06 saddle search and search for lower states, in the DFT code (257 atoms): 30 s on one H100.", "PBEsol relaxation and search for lower states of the perfect supercell, in the DFT code (256 atoms): 73 s on 8 vCPUs (AMD EPYC).", "PBEsol relaxation and search for lower states, in the DFT code (257 atoms): 124 s on 8 vCPUs (Intel Xeon).", "PBEsol saddle search and search for lower states, in the DFT code (257 atoms): 161 s on 8 vCPUs (Intel Xeon)."]}